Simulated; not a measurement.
{"formula": "La5Ni6Ga11", "space_group": "Cmmm", "property": "relaxed structure and formation energy", "method": {"name": "r²SCAN", "program": "dft", "known_error": "On alloys and other crystals with few anions or none in our tests, it missed measured formation enthalpies by 0.05 eV per atom and volumes by 1.5% on average. Its competing phases and elements may have used any of our builds. Put on one zero, their energies agreed within 0.13 meV per atom in nine of ten, but about one magnetic run in fifty ended in another state."}, "notes": ["A learned potential took the relaxation's first steps, and DFT finished it. No distortion of lower symmetry was looked for, except any that an order of spins or orbitals brings, so the crystal may be unstable against one.", "The hull is built from a list of measured and predicted phases of these elements, in the same method. Most of those were relaxed by a learned potential and then loosely by DFT, which in a few left the potential's cell as it was.", "In our tests the cohesive energies of 22 transition metals missed by 0.4 eV per atom on average, and a compound carries its elements' errors in proportion.", "The states at the Fermi level are averaged over about 0.1 eV.", "A label such as La1 counts that element's sites, in the structure's order.", "The formation energy is relative to double hcp La, ferromagnetic fcc Ni and α-Ga.", "Our list of phases has no other structure of this formula, so none was compared."], "structure": {"cell": {"a": 13.653, "b": 14.04, "c": 4.199}, "sites": [["La", "2a", 0, 0, 0], ["La", "8q", 0.144, 0.3292, 0.5], ["Ni", "4i", 0, 0.4129, 0], ["Ni", "8q", 0.0894, 0.1385, 0.5], ["Ga", "2c", 0.5, 0, 0.5], ["Ga", "4g", 0.3287, 0, 0], ["Ga", "4h", 0.1967, 0, 0.5], ["Ga", "4i", 0, 0.2243, 0], ["Ga", "8p", 0.1853, 0.1484, 0]], "relaxed_in": "r²SCAN", "before_relaxation": {"source": "a guess, made by putting other elements into another crystal's structure, and relaxing or resizing it with learned potentials", "space_group": "Cmmm", "cell": {"a": 13.686, "b": 14.086, "c": 4.18}, "sites": [["La", "2a", 0, 0, 0], ["La", "8q", 0.1436, 0.329, 0.5], ["Ni", "4i", 0, 0.4126, 0], ["Ni", "8q", 0.0886, 0.1399, 0.5], ["Ga", "2c", 0.5, 0, 0.5], ["Ga", "4g", 0.33, 0, 0], ["Ga", "4h", 0.1944, 0, 0.5], ["Ga", "4i", 0, 0.2237, 0], ["Ga", "8p", 0.1839, 0.1469, 0]]}}, "values": {"formation_energy_eV_per_atom": -0.605, "energy_above_hull_meV_per_atom": 51, "cohesive_energy_eV_per_atom": 4.19, "band_gap_eV": 0.0, "states_at_fermi_level_per_eV_per_atom": 0.35, "unenhanced_sommerfeld_coefficient_mJ_per_K2_per_mol_of_atoms": 0.82, "density_g_per_cm3": 7.48, "volume_Å3_per_atom": 18.29, "magnetic_order": "none", "dimensions_of_bonding": 3, "is_polar": false, "nearest_neighbours_Å": {"Ni–Ga": 2.43, "La–Ni": 2.78}, "neighbours": {"La1": "8 Ni at 3.11 Å and 10 Ga (2 at 3.15, 4 at 3.28 and 4 at 3.41 Å)", "La2": "3 Ni (1 at 2.78 and 2 at 3.11 Å), 10 Ga at 3.10 to 3.34 Å and 2 La at 3.65 and 3.93 Å [1 more Ni at 3.67 Å]", "Ni1": "5 Ga (2 at 2.43, 2 at 2.64 and 1 at 2.65 Å), 1 Ni at 2.45 Å and 4 La at 3.11 Å", "Ni2": "5 Ga (1 at 2.43, 2 at 2.48 and 2 at 2.71 Å), 1 Ni at 2.44 Å and 3 La (1 at 2.78 and 2 at 3.11 Å)", "Ga1": "4 Ni at 2.43 Å, 4 La at 3.10 Å and 4 Ga at 3.14 Å", "Ga2": "2 Ni at 2.64 Å, 6 Ga (2 at 2.77, 2 at 2.86 and 2 at 3.14 Å) and 4 La at 3.21 Å", "Ga3": "2 Ni at 2.43 Å (106° apart), 6 Ga (2 at 2.77 and 4 at 2.96 Å) and 4 La (2 at 3.24 and 2 at 3.41 Å) [distorted cuboctahedron]", "Ga4": "5 Ni (1 at 2.65 and 4 at 2.71 Å), 2 Ga at 2.75 Å and 5 La (1 at 3.15 and 4 at 3.23 Å)", "Ga5": "2 Ni at 2.48 Å (116° apart), 4 Ga (1 at 2.75, 1 at 2.86 and 2 at 2.96 Å) and 5 La (2 at 3.15, 1 at 3.28 and 2 at 3.34 Å)"}, "lowest_mixture_of_other_formulas": [{"formula": "LaNiGa2", "space_group": "Cmmm", "share_of_atoms": 0.727, "formation_energy_eV_per_atom": -0.672, "structure_is_from": "the Materials Project"}, {"formula": "LaNi2Ga3", "space_group": "Cmcm", "share_of_atoms": 0.273, "formation_energy_eV_per_atom": -0.612, "structure_is_by_analogy": true}], "energy_above_that_mixture_meV_per_atom": 51}, "notes_on_the_results": {"notes": ["The relaxed crystal is itself among the listed phases, one built by analogy with a form of La₅Ni₆In₁₁.", "No lower state came from starting with parallel or opposed spins."]}, "run_times": {"relaxation_and_ground_state": ["The learned potential PET-OMat, first guess at the structure, which DFT may not use (22 atoms): 10 s on 4 vCPUs (AMD EPYC).", "r²SCAN single point, 2 runs (22 atoms): 19 s (80 k-points, light settings) and 35 s (24 k-points, spin-polarised) on 4 vCPUs (Intel Xeon).", "r²SCAN single point, 11 runs: from 18 s to 54 s (both of those: 22 atoms, 80 k-points, spin-polarised, light settings) on 16 vCPUs, summing to 4.9 min.", "r²SCAN relaxation (22 atoms, 90 k-points, 5 steps): 27 s on 16 vCPUs (Intel Xeon).", "r²SCAN single point with band energies (22 atoms, 108 k-points, bands at 97 k-points): 34 s on 16 vCPUs (Intel Xeon).", "Together these used 99 vCPU-minutes."]}}